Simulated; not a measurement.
{"formula": "KZn2(BO3)Cl2", "space_group": "R32", "property": "point defect", "of": {"defect": "Cl on O's site"}, "method": {"name": "r²SCAN supercell at one k-point, searched from several starting structures in PBEsol, relaxed in VASP, given its energies by single points in our DFT code, corrected for its size, and set against HSE06's band edges", "program": "VASP 6.6.1 for the supercells' structures, with our DFT code for their energies, our DFT code for the band edges and the permittivity, and pydefect 0.10.1 for the correction", "known_error": "This sort of defect wasn't checked systematically, but donors' levels deeper than 0.1 eV were 0.4 eV from measured ones on average, and anion vacancies' 0.6 eV; formation energies were 0.5 eV off for Schottky and Frenkel pairs, nearly all in halides, and a like calculation of neutral oxygen vacancies was 0.8 eV off. All those tests but the oxygen vacancies' had VASP's energies for the supercells, and not our DFT code's. The cells weren't relaxed again in our DFT code, which would usually change the energies only slightly."}, "notes": ["Charges from +1 to −1 were calculated, in a supercell of 54 atoms whose images lie 9.9 Å apart. There, at one mean-value k-point, away from Γ, VASP relaxed twelve defect structures with PBEsol, and then, with r²SCAN, the best at each charge that the defect held. A relaxation stops, often at its first step in the second functional, once it is predicted to gain under 4 meV more in the first or 8 meV in the second, and that gain is counted. One that runs out of steps may have up to 50 meV left. The size correction (after Kumagai and Oba) uses a static permittivity of 4.6 to 5.6 by axis.", "The remaining notes are on the crystal's structure and ground state.", "The gap in r²SCAN is typically 20 to 30% too narrow, by our tests."], "values": {"host_band_gap_eV": 5.59, "stable_charges": [1, -1], "transition_levels": [{"charges": "+1/-1", "above_valence_band_eV": 3.85, "below_conduction_band_eV": 1.73}], "formation_energy_with_fermi_level_at_valence_band_top_eV": {"+1": -1.27, "0": 3.14, "-1": 6.43}, "formation_energy_with_fermi_level_in_mid_gap_eV": 1.52, "growth_for_these_energies": {"favours_the_defect": "most", "chemical_potentials_from_elements_at_0_K_eV": {"Cl": -2.07, "O": -3.38}, "in_equilibrium_with": ["elemental Zn", "solid Zn₄B₆O₁₃ from the Materials Project", "solid K₂ZnCl₄", "solid ZnCl₂ from the Materials Project"]}, "opposite_growth": {"chemical_potentials_from_elements_at_0_K_eV": {"Cl": -1.25, "O": -1.1}, "in_equilibrium_with": ["O₂ gas at 1000 K and 1 bar", "solid ZnO from the Materials Project", "solid Zn₄B₆O₁₃ from the Materials Project", "solid KCl from the Materials Project"], "adds_to_formation_energy_eV": 1.46}}, "structure": {"cell": {"a": 4.948, "c": 26.383}, "sites": [["K", "3a", 0, 0, 0], ["Zn", "6c", 0, 0, 0.1944], ["B", "3b", 0, 0, 0.5], ["O", "9e", 0.2774, 0, 0.5], ["Cl", "6c", 0, 0, 0.2798]], "relaxed_in": "r²SCAN", "starting_structure": "a calculated one from the Materials Project"}, "ground_state": {"method": "r²SCAN", "program": "our DFT code", "energy_above_hull_meV_per_atom": 0, "magnetic_order": "none"}, "notes_on_the_results": {"notes": ["Aligned by the mean electrostatic potential, HSE06's valence-band top lies 0.91 eV below r²SCAN's, and its conduction-band bottom 0.34 eV above r²SCAN's, whose gap is 4.34 eV with the supercell's settings. Unless it is said below, a deep level stays put while those edges move, so its depth changes by that edge's shift.", "The formation energies and levels are from single points in our DFT code with r²SCAN, at the same k-point, on the structures that VASP relaxed: the perfect cell's and the defect's at charges of +1, 0 and −1. The elements' energies are our DFT code's too, as the chemical potentials are. The structures, the spins and the orbitals that decide which states count are VASP's. So are r²SCAN's own gap and band edges above.", "The level (+1/−1) takes more than one electron at once (negative U), and there the charge 0 lies 0.56 eV higher.", "At a charge of +1, it has 1 B at 1.91 Å and 2 Zn at 2.43 to 2.53 Å, where O had 1 B at 1.37 Å and 2 Zn at 1.95 Å, and lies 0.9 Å off the site. At a charge of −1, it has 1 Zn at 2.24 Å, 1 B at 3.02 Å and 1 K at 3.05 Å, where O had 1 B at 1.37 Å and 2 Zn at 1.95 Å (of which 1 Zn is now 3.41 Å away), and lies 2.5 Å off the site, and one Cl atom has moved 2.0 Å off its site.", "Cl₂ and O₂ are taken as no richer than at 1000 K and 1 bar, and all else is at 0 K. With the Fermi level less than 1.27 eV above the valence-band top its energy is below zero, so it would form until it had pushed the Fermi level back. The supercell's shape and volume were held, and the strain around this Cl reaches its images, so the formation energies may be too high or too low.", "At a charge of −1 it has moved so far that it is really an interstitial beside a vacancy. Only the nearest neighbours are listed, so longer bonds may be left out. HSE06 often makes so wide a gap too narrow, by a few tenths of an eV or, in the widest, by over 2 eV, so levels may lie further from one edge or both than is given, and one just inside the true gap may be missed. The edges' error also passes into the formation energies of charged states, and of those with a shallow or localised carrier."]}, "run_times": {"this_property": ["Our DFT code, r²SCAN single point (9 atoms, 50 k-points): 5 s on 4 vCPUs (AMD EPYC).", "Our DFT code, HSE06 single point with band energies (9 atoms, 32 k-points, bands at 1 k-point): 23 s on 16 vCPUs (AMD EPYC).", "Our DFT code, r²SCAN single point with band energies (9 atoms, 108 k-points, bands at 4 k-points): 5 s on 4 vCPUs (AMD EPYC).", "Our DFT code, r²SCAN DFPT Γ-point phonons, permittivity and Born charges with their ground state (9 atoms, 50 k-points, further k-points of its own for the field's response): 16 s on 16 vCPUs (AMD EPYC).", "pydefect, finite-size charge corrections, 10 runs: 2 to 3 s each on 4 vCPUs (AMD EPYC), summing to 23 s.", "Our DFT code, r²SCAN single point, 4 runs (54 atoms, 1 k-point): from 24 s to 51 s (spin-polarised) on 4 vCPUs (Intel Xeon), summing to 2.1 min.", "Its runs, timed or not, include those on the perfect crystal, and any on an element, but not those behind its hull of competing phases."]}}